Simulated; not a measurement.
{"formula": "Sc2ZnGa9", "space_group": "P4/mmm", "property": "plasma frequency and Fermi velocity", "method": {"name": "r²SCAN", "program": "The DFT code and BoltzTraP2 26.3.1", "known_error": "In our tests on 28 metals, its plasma frequencies missed the measured ones by 13% in the median and were mostly too high, most of all in the magnets Fe and FeSn, at 1.7 and 2.6 times the measured."}, "notes": ["BoltzTraP2 interpolated the bands from 1656 irreducible k-points. The sums over the Fermi surface are at 300 K, without spin–orbit coupling. The plasma frequency is Drude's, unscreened. All electrons are taken to have one mean free path λ, which isn't calculated. Correlations that make electrons heavier are left out."], "values": {"plasma_frequency_eV": 6.16, "rms_fermi_velocity_1e5_m_per_s": 7.97, "resistivity_times_mean_free_path_1e-16_ohm_m2": 11.1, "lowest_plasma_frequency_eV": 5.64, "highest_plasma_frequency_eV": 6.4, "resistivity_times_mean_free_path_along_best_axis_1e-16_ohm_m2": 10.7, "resistivity_times_mean_free_path_along_worst_axis_1e-16_ohm_m2": 12.1}, "structure": {"cell": {"a": 4.074, "c": 12.259}, "sites": [["Sc", "2g", 0, 0, 0.3346], ["Zn", "1a", 0, 0, 0], ["Ga", "1c", 0.5, 0.5, 0], ["Ga", "2e", 0, 0.5, 0.5], ["Ga", "2h", 0.5, 0.5, 0.3361], ["Ga", "4i", 0, 0.5, 0.1602]], "relaxed_in": "r²SCAN", "starting_structure": "a calculated one from the Alexandria database"}, "ground_state": {"method": "r²SCAN", "program": "dft", "energy_above_hull_meV_per_atom": 83, "magnetic_order": "none"}, "notes_on_the_results": {"notes": ["The plasma frequency is 6.40 eV in the ab plane and 5.64 along c, with a root mean square of 6.16. On their own k-mesh, these sums have 0.39 states per eV and atom at the Fermi level.", "The resistivity times λ is 10.7 × 10⁻¹⁶ Ω m² in the ab plane and 12.1 along c, with a harmonic mean of 11.1."]}, "run_times": {"this_property": ["r²SCAN single point with band energies (12 atoms, 256 k-points, bands at 50 k-points): 14 s on 4 vCPUs (AMD EPYC).", "r²SCAN single point with band energies, 8 runs (12 atoms, 256 k-points): from 9 s (bands at 112 k-points) to 43 s (bands at 1,656 k-points) on 16 vCPUs (AMD EPYC), summing to 2.7 min.", "BoltzTraP2, band interpolation and Boltzmann transport, 5 runs (12 atoms, 8 bands): from 10 s (50 irreducible k-points) to 31 s (1,656 irreducible k-points) on 4 vCPUs (Intel Xeon), summing to 81 s.", "Together these used 50 vCPU-minutes."]}}